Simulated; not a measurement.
{"formula": "C2H9N4O4P", "space_group": "Cc", "property": "spin–orbit splittings at the band edges", "method": {"name": "r²SCAN with spin–orbit coupling", "program": "dft", "known_error": "In our tests on 11 semiconductors with no atom heavier than tellurium, r²SCAN's split-off energies were typically 5% under the measured ones (in Carrier and Wei, arXiv:cond-mat/0403409), while its gaps are usually too narrow, and its spin splittings have had only one test against measurement (Sakano et al., arXiv:1205.3005)."}, "notes": ["The bands, and so the gap, were made self-consistent with spin–orbit coupling, with no atom moved.", "Coordinates of k are in the reciprocal axes of the conventional cell.", "The remaining notes are on the crystal's structure and ground state.", "In a crystal of molecules, the gap in r²SCAN+rVV10 was typically 35 to 45% narrower than by G₀W₀ in our tests."], "values": {"r²SCAN_gap_without_the_coupling_eV": 5.44, "r²SCAN_gap_with_the_coupling_eV": 5.44, "valence_top_at": "zone-boundary point k = (0.5, 0.5, 0)", "conduction_bottom_at": "near k = (0.67, 0, −0.17)", "valence_spin_splitting_meV": 0, "valence_spin_splitting_coefficient_α_eV_Å": "under 0.05", "conduction_spin_splitting_meV": 0}, "structure": {"cell": {"a": 6.632, "b": 6.621, "c": 16.067, "beta": 97.04}, "sites": [["C", "4a", 0, 0.0232, 0], ["C", "4a", 0.2398, 0.4412, 0.0889], ["H", "4a", 0.0565, 0.091, 0.6177], ["H", "4a", 0.067, 0.3374, 0.173], ["H", "4a", 0.2513, 0.0583, 0.9398], ["H", "4a", 0.2195, 0.4139, 0.4452], ["H", "4a", 0.3019, 0.0167, 0.5426], ["H", "4a", 0.3299, 0.2898, 0.2001], ["H", "4a", 0.3777, 0.4008, 0.7834], ["H", "4a", 0.4219, 0.3572, 0.3851], ["H", "4a", 0.454, 0.0412, 0.3193], ["P", "4a", 0.2643, 0.2226, 0.7717], ["O", "4a", 0.0531, 0.2616, 0.7953], ["O", "4a", 0.0974, 0.4934, 0.5394], ["O", "4a", 0.2776, 0.1422, 0.6851], ["O", "4a", 0.3781, 0.0772, 0.841], ["N", "4a", 0.1969, 0.0256, 0.9947], ["N", "4a", 0.2135, 0.349, 0.1607], ["N", "4a", 0.3679, 0.4196, 0.4358], ["N", "4a", 0.4405, 0.4579, 0.0732]], "relaxed_in": "r²SCAN+rVV10", "starting_structure": "a measured one from the Crystallography Open Database"}, "ground_state": {"method": "r²SCAN+rVV10", "program": "dft", "energy_above_hull_meV_per_atom": 85, "magnetic_order": "none"}, "notes_on_the_results": {"notes": ["Without the coupling, neither edge is a threefold level that lies clear of the other bands, so no split-off energy is given.", "Spins at the valence edge: the band's two branches lie within 1 meV of each other. Near the zone-boundary point k = (0.5, 0.5, 0) they have no splitting that is linear in k, or one with a coefficient under 0.05 eV Å.", "Spins at the conduction edge: the band's two branches lie within 1 meV of each other. The edge is a valley away from the k-points at which time reversal makes them meet, so it has no linear coefficient.", "The remaining notes are on the crystal's structure and ground state.", "Its volume ends 6% smaller than in the measured structure from which it began. The calculation leaves out thermal and zero-point expansion."]}, "run_times": {"this_property": ["r²SCAN single point (40 atoms, 32 k-points): 13 s on 4 vCPUs (AMD EPYC).", "r²SCAN single point (40 atoms, 120 k-points): 12 s on 16 vCPUs (AMD EPYC).", "r²SCAN single point with band energies, 2 runs (40 atoms, 32 k-points): 15 s (bands at 79 k-points) and 15 s (bands at 42 k-points) on 16 vCPUs (AMD EPYC).", "r²SCAN+SOC single point with band energies (40 atoms, 32 k-points, with a search for the band edges over many further k-points): 67 s on 16 vCPUs (AMD EPYC).", "Together these used 30 vCPU-minutes."]}}